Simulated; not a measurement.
{"formula": "Re", "space_group": "P6_3/mmc", "property": "relaxed structure and ground state", "method": {"name": "revPBE+D3", "program": "dft", "in_general": "The crystal is relaxed with density functional theory in a plane-wave PAW code, using revPBE+D3, with spin. That is revPBE, a GGA functional, with the D3(BJ) correction for dispersion forces. DFT starts from a learned potential's guess (PET-MAD or PET-OMat) where that lies near the starting structure, and from the starting structure too where the guess goes far. A few collinear magnetic orders are tried wherever a moment survives, and the relaxation keeps the starting symmetry unless such an order lowers it. All this is at 0 K, for perfectly ordered crystals, without zero-point energy, spin–orbit coupling or a Hubbard U."}, "values": {"volume_Å3_per_atom": 14.54, "density_g_per_cm3": 21.27, "formation_energy_eV_per_atom": 0.0, "band_gap_eV": 0.0, "magnetic_order": "none"}, "structure": {"cell": {"a": 2.749, "c": 4.443}, "sites": [["Re", "2c", "1/3", "2/3", 0.25]], "relaxed_in": "revPBE+D3", "starting_structure": "a measured one from the Crystallography Open Database", "before_relaxation": {"space_group": "P6_3/mmc", "cell": {"a": 2.761, "c": 4.458}, "sites": [["Re", "2c", "1/3", "2/3", 0.25]]}}, "measured": ["Measured at an unlisted temperature: a = 2.761 Å and c = 4.458 Å (Wyckoff, Crystal Structures, volume 1, 1963; COD 9008512). The relaxed volume is 1.2% smaller."], "notes_on_the_results": {"notes": ["Relaxed Re: space group P6_3/mmc, 2 atoms in the primitive cell, 14.54 Å³ per atom, 21.27 g/cm³", "Neighbours: Re has 12 Re (6 at 2.73 and 6 at 2.75 Å) [anticuboctahedron].", "Formation energy: 0.000 eV per atom, from hcp Re (space group P6_3/mmc).", "Magnetism: no moments. No lower state came from starting with parallel spins.", "Band gap (revPBE+D3): none, so it is a metal. The density of states at the Fermi level, averaged over about 0.1 eV, is 0.76 per eV per atom."]}, "run_times": {"this_calculation": ["revPBE+D3 single point, 3 runs (2 atoms): from 2 s (320 k-points, spin-polarised) to 6 s (2,250 k-points, spin-polarised, light settings) on 4 vCPUs, summing to 10 s.", "revPBE+D3 relaxation, 2 runs (2 atoms): 9 s (3,564 k-points, 5 steps) and 15 s (8,640 k-points, 4 steps) on 4 vCPUs (AMD EPYC).", "revPBE+D3 single point with band energies (2 atoms, 1,764 k-points, bands at 502 k-points): 3 s on 4 vCPUs (AMD EPYC).", "s-dftd3, D3 dispersion energies at several volumes (2 atoms): 1 s on 4 vCPUs (AMD EPYC).", "Together these used 2.5 vCPU-minutes."]}}